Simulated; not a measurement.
{"formula": "Li3Nb4O12", "space_group": "P1", "property": "phonon spectrum", "method": {"name": "harmonic phonons by finite displacements in r²SCAN", "program": "Our DFT code for the forces and phonopy 4.13 for the interpolation, with our own scripts for the force constants and sums", "known_error": "In our tests of r²SCAN, 11 of 136 crystals with a measured structure had an imaginary mode, and in 7 crystals whose lowest mode was at 20i to 73i cm⁻¹, VASP's lay within 9 cm⁻¹ of it."}, "notes": ["The force constants are from frozen waves at 8 distinct wavevectors, on a superlattice that is at least 10 Å across.", "The zone's boundary is listed only where a wave doubles the cell.", "A negative frequency is an imaginary one.", "Wavevectors q are in the reciprocal axes of the conventional cell.", "The remaining notes are on the crystal's structure and ground state.", "Where the moments lie on non-metals, the gap in r²SCAN can be far narrower than a hybrid functional's.", "r²SCAN can choose the wrong magnetic order, or give one to a crystal that really has none."], "caution": "Some of these results are doubtful; see the notes after them.", "values": {"has_imaginary_modes": true, "most_imaginary_frequency_cm-1": -18, "most_imaginary_at": "q = (1/2, 0, 0)", "highest_frequency_cm-1": 924, "optical_frequencies_at_gamma_cm-1": [111, 124, 131, 144, 146, 153, 173, 184, 195, 201, 219, 221, 222, 232, 244, 250, 257, 260, 267, 272, 282, 297, 304, 317, 325, 340, 344, 349, 352, 355, 366, 370, 376, 378, 395, 403, 410, 418, 434, 436, 446, 461, 488, 552, 561, 589, 604, 625, 642, 655, 678, 871, 877, 909], "frequencies_at_zone_boundary_cm-1": {"q = (1/2, 0, 0)": [-18, 104, 110, 114, 117, 133, 147, 159, 167, 176, 187, 188, 194, 208, 215, 219, 227, 238, 251, 257, 272, 275, 277, 296, 305, 313, 320, 325, 327, 334, 343, 349, 358, 361, 368, 384, 384, 390, 396, 403, 414, 424, 440, 463, 483, 497, 549, 562, 571, 606, 637, 674, 697, 801, 860, 866, 904], "q = (1/2, 0, 1/2)": [20, 85, 100, 111, 128, 135, 150, 153, 169, 178, 181, 193, 200, 208, 216, 222, 231, 234, 254, 265, 273, 279, 284, 285, 292, 304, 312, 325, 328, 338, 344, 352, 359, 361, 370, 379, 383, 393, 398, 402, 420, 430, 435, 465, 471, 496, 539, 558, 592, 608, 627, 664, 703, 803, 862, 866, 904], "q = (0, 0, 1/2)": [55, 63, 68, 80, 110, 129, 144, 150, 155, 161, 182, 200, 206, 215, 228, 228, 241, 246, 256, 260, 263, 272, 291, 293, 302, 316, 324, 333, 334, 347, 347, 353, 364, 367, 375, 377, 393, 403, 409, 415, 419, 432, 442, 448, 460, 492, 555, 579, 585, 611, 638, 657, 670, 848, 860, 887, 907], "q = (1/2, 1/2, 1/2)": [72, 99, 115, 119, 120, 126, 143, 158, 166, 178, 186, 192, 198, 210, 217, 231, 234, 244, 253, 256, 266, 274, 284, 289, 303, 308, 316, 325, 328, 335, 343, 356, 359, 368, 369, 375, 385, 389, 402, 407, 409, 437, 448, 460, 471, 495, 549, 565, 571, 597, 647, 668, 692, 849, 856, 873, 886], "q = (1/2, 1/2, 0)": [75, 86, 98, 115, 126, 137, 141, 159, 167, 175, 177, 194, 203, 217, 219, 223, 237, 243, 254, 261, 270, 273, 285, 295, 299, 308, 321, 326, 329, 332, 341, 346, 359, 365, 370, 376, 387, 391, 404, 408, 413, 436, 443, 455, 482, 490, 528, 556, 586, 608, 650, 664, 690, 843, 863, 874, 885], "q = (0, 1/2, 1/2)": [80, 86, 117, 119, 134, 137, 143, 160, 168, 175, 190, 192, 202, 212, 221, 229, 231, 245, 252, 258, 269, 278, 280, 287, 296, 312, 316, 327, 328, 336, 338, 350, 358, 361, 369, 378, 388, 394, 407, 409, 425, 432, 442, 463, 479, 494, 544, 561, 579, 593, 637, 659, 686, 845, 862, 866, 896], "q = (0, 1/2, 0)": [86, 102, 110, 121, 126, 137, 150, 163, 178, 180, 186, 190, 200, 211, 221, 225, 233, 243, 246, 247, 272, 276, 278, 289, 304, 306, 317, 321, 328, 339, 344, 349, 362, 369, 372, 374, 391, 397, 406, 412, 420, 428, 441, 456, 471, 495, 547, 584, 593, 606, 623, 654, 671, 845, 861, 868, 897]}, "dispersion_cm-1": {"(ζ, 0, 0)": {"ζ = 0": [0, 0, 0, 111, 124, 131, 144, 146, 153, 173, 184, 195, 201, 219, 221, 222, 232, 244, 250, 257, 260, 267, 272, 282, 297, 303, 317, 325, 340, 344, 349, 352, 355, 366, 370, 376, 378, 395, 403, 410, 418, 434, 436, 446, 461, 488, 552, 561, 589, 604, 625, 642, 655, 678, 871, 877, 909], "ζ = 1/6*": [-31, 25, 51, 109, 124, 135, 141, 156, 165, 167, 181, 189, 207, 211, 218, 229, 239, 242, 250, 257, 266, 272, 277, 287, 294, 305, 315, 323, 336, 341, 351, 352, 359, 364, 372, 381, 384, 392, 403, 406, 416, 429, 440, 452, 470, 487, 547, 569, 587, 607, 630, 647, 662, 692, 863, 882, 912], "ζ = 1/4*": [-12, 46, 76, 104, 126, 134, 139, 156, 165, 174, 182, 189, 202, 212, 216, 226, 236, 242, 250, 260, 270, 272, 281, 283, 297, 306, 317, 322, 335, 340, 350, 352, 362, 366, 370, 383, 385, 393, 400, 403, 416, 425, 442, 457, 478, 483, 545, 569, 588, 606, 636, 659, 671, 710, 864, 878, 913], "ζ = 1/2": [-18, 104, 110, 114, 117, 133, 147, 159, 167, 176, 187, 188, 194, 208, 215, 219, 227, 238, 251, 257, 272, 275, 277, 296, 305, 313, 320, 325, 327, 334, 343, 349, 358, 361, 368, 384, 384, 390, 396, 403, 414, 424, 440, 463, 483, 497, 549, 562, 571, 606, 637, 674, 697, 801, 860, 866, 904]}, "(0, ζ, 0)": {"ζ = 0": [0, 0, 0, 111, 124, 131, 144, 146, 153, 173, 184, 195, 201, 219, 221, 222, 232, 244, 250, 257, 260, 267, 272, 282, 297, 303, 317, 325, 340, 344, 349, 352, 355, 366, 370, 376, 378, 395, 403, 410, 418, 434, 436, 446, 461, 488, 552, 561, 589, 604, 625, 642, 655, 678, 871, 877, 909], "ζ = 1/12*": [-19, 19, 27, 112, 120, 136, 145, 149, 159, 174, 180, 196, 200, 214, 221, 226, 233, 241, 251, 256, 263, 271, 273, 285, 294, 303, 315, 325, 337, 344, 347, 356, 357, 366, 369, 377, 381, 394, 402, 411, 418, 433, 437, 445, 462, 489, 554, 561, 592, 602, 625, 646, 659, 677, 872, 877, 909], "ζ = 1/4*": [40, 57, 86, 112, 122, 132, 145, 154, 170, 181, 184, 190, 200, 202, 217, 230, 232, 241, 250, 259, 268, 275, 279, 291, 298, 306, 309, 321, 332, 339, 348, 358, 363, 367, 372, 379, 393, 396, 399, 412, 420, 430, 439, 449, 468, 493, 549, 576, 592, 603, 624, 653, 668, 726, 862, 887, 911], "ζ = 1/2": [86, 102, 110, 121, 126, 137, 150, 163, 178, 180, 186, 190, 200, 211, 221, 225, 233, 243, 246, 247, 272, 276, 278, 289, 304, 306, 317, 321, 328, 339, 344, 349, 362, 369, 372, 374, 391, 397, 406, 412, 420, 428, 441, 456, 471, 495, 547, 584, 593, 606, 623, 654, 671, 845, 861, 868, 897]}, "(0, 0, ζ)": {"ζ = 0": [0, 0, 0, 111, 124, 131, 144, 146, 153, 173, 184, 195, 201, 219, 221, 222, 232, 244, 250, 257, 260, 267, 272, 282, 297, 303, 317, 325, 340, 344, 349, 352, 355, 366, 370, 376, 378, 395, 403, 410, 418, 434, 436, 446, 461, 488, 552, 561, 589, 604, 625, 642, 655, 678, 871, 877, 909], "ζ = 1/4*": [27, 31, 73, 99, 101, 137, 148, 152, 154, 159, 183, 198, 205, 216, 223, 228, 239, 246, 253, 260, 265, 272, 288, 292, 301, 315, 324, 329, 337, 346, 349, 352, 356, 364, 373, 377, 380, 396, 405, 412, 419, 432, 439, 448, 461, 491, 554, 571, 587, 614, 634, 650, 671, 709, 866, 903, 916], "ζ = 1/2": [55, 63, 68, 80, 110, 129, 144, 150, 155, 161, 182, 200, 206, 215, 228, 228, 241, 246, 256, 260, 263, 272, 291, 293, 302, 316, 324, 333, 334, 347, 347, 353, 364, 367, 375, 377, 393, 403, 409, 415, 419, 432, 442, 448, 460, 492, 555, 579, 585, 611, 638, 657, 670, 848, 860, 887, 907]}}, "density_of_states": {"bin_width_cm-1": 50, "percent_of_modes": [1, 4, 8, 10, 10, 11, 11, 13, 8, 5, 1, 4, 3, 3, 0, 1, 1, 4, 1], "percent_imaginary": 0.2}, "mean_frequency_cm-1": null, "zero_point_energy_meV_per_atom": null, "vibrational_entropy_J_per_K_mol_atoms": null, "isochoric_heat_capacity_J_per_K_mol_atoms": null}, "structure": {"cell": {"a": 5.143, "b": 5.173, "c": 9.713, "alpha": 75.17, "beta": 75.68, "gamma": 60.61}, "sites": [["Li", "1a", 0, 0, 0], ["Li", "1a", 0.2585, 0.2605, 0.241], ["Li", "1a", 0.7341, 0.7716, 0.742], ["Nb", "1a", 0.0667, 0.1507, 0.6737], ["Nb", "1a", 0.34, 0.3749, 0.9183], ["Nb", "1a", 0.6149, 0.6181, 0.1674], ["Nb", "1a", 0.8779, 0.8717, 0.404], ["O", "1a", 0.0701, 0.4904, 0.5645], ["O", "1a", 0.0905, 0.7402, 0.8201], ["O", "1a", 0.2408, 0.8651, 0.3079], ["O", "1a", 0.3357, 0.1062, 0.8184], ["O", "1a", 0.3515, 0.5953, 0.0679], ["O", "1a", 0.4883, 0.8896, 0.5726], ["O", "1a", 0.6011, 0.9837, 0.0634], ["O", "1a", 0.6084, 0.2311, 0.3081], ["O", "1a", 0.7255, 0.3588, 0.8178], ["O", "1a", 0.8617, 0.6032, 0.3104], ["O", "1a", 0.8645, 0.0647, 0.5706], ["O", "1a", 0.9879, 0.3522, 0.066]], "relaxed_in": "r²SCAN", "starting_structure": "a calculated one from the Alexandria database"}, "ground_state": {"method": "r²SCAN", "program": "our DFT code", "energy_above_hull_meV_per_atom": 87, "magnetic_order": "antiferromagnetic", "kind_of_order_is_decided_in_this_method": false}, "notes_on_the_results": {"notes": ["No Born charges could be had, so the LO–TO splitting is left out near Γ, and the top of each band of modes may be too low. So may the highest frequency, and any gap between the bands may be too wide or not be real.", "There are imaginary modes at 1 of the 8 wavevectors that were calculated. The lowest calculated mode is 18i cm⁻¹ at q = (1/2, 0, 0). It has 54% of its kinetic energy on Nb and 39% on O. O moves furthest. So the crystal would probably distort at 0 K, unless zero-point motion prevents it. Heat can make such a structure stable, which harmonic phonons can't show. The interpolation between the waves goes down to 72i cm⁻¹, which may be its own error.", "The sums over the modes don't count as values, since they need every mode to be real. With every imaginary mode, which is 0.2% of all, taken as a real one of the same size, the sums over the zone give a mean frequency of 363 cm⁻¹, a zero-point energy of 67.5 meV per atom, and at 298 K an entropy of 18.7 and a heat capacity of 19.1 J/(K·mol of atoms). The lowest gap in the spectrum runs from 499 to 526 cm⁻¹.", "The forces are those of its calculated antiferromagnetic order at 0 K.", "The dispersion's lines are in the reciprocal axes of the conventional cell, and run from Γ up to the wave that doubles the primitive cell. A point with * is interpolated, which is least sure for the lowest branches, and can make a real mode imaginary. A mode with * that lies below the lowest calculated one may be the interpolation's own error. Here the interpolation may well make the lowest modes too soft. Without the LO–TO splitting, its longitudinal modes may be too low at ζ = 0, and any interpolated point is less sure.", "The remaining notes are on the crystal's structure and ground state.", "The crystal's relaxation began in space group R3 with 19 atoms in the primitive cell, and didn't keep that symmetry.", "Against the structure on which the magnetic orders were first compared, the lowest one's relaxation strains the crystal by up to 1.3% and shifts atoms by up to 0.19 Å."]}, "run_times": {"this_property": ["Our DFT code, r²SCAN single point, 514 runs (spin-polarised): from 74 s (38 atoms, 128 k-points) to 7.7 min (76 atoms, 64 k-points) on 16 vCPUs (AMD EPYC), summing to 29 h.", "Our DFT code, PBEsol single point, 2 runs (38 atoms, spin-polarised): 16 s (24 k-points) and 2.1 min (240 k-points) on 16 vCPUs (AMD EPYC).", "Our DFT code, PBEsol relaxation, 3 runs (38 atoms, spin-polarised): from 71 s (96 k-points, 6 steps) to 2.4 min (54 k-points, 13 steps) on 16 vCPUs (AMD EPYC), summing to 5.9 min.", "Our DFT code, PBEsol single point with band energies (38 atoms, 240 k-points, bands at 319 k-points, spin-polarised): 5.0 min on 16 vCPUs (AMD EPYC).", "phonopy, phonon spectrum and thermal properties from given force constants (19 atoms): 3 s on 4 vCPUs (AMD EPYC).", "phonopy, phonon density of states from given force constants (19 atoms): 2 s on 4 vCPUs (AMD EPYC).", "phonopy, phonon dispersion from given force constants (19 atoms): 2 s on 4 vCPUs (AMD EPYC).", "Together these used 467 vCPU-hours."]}}